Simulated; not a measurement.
{"step": "C• + HF → C–F + H", "site": "a dangling bond on C, backed by three C", "place": "0.7 Å into the diamond from interface 1, diamond(111) under SiO₂", "stack": "SiO₂ on diamond(111)", "series": ["a molecule that passivates one dangling bond and frees an H atom (at H202, a dangling bond on C, backed by three C) in a stack of SiO₂ on diamond(111), by the molecule"], "model": "The clean cell has 294 atoms and is 10.1 × 11.0 Å in the plane. It repeats 10 Å of diamond and 10 Å of amorphous SiO₂, with no vacuum. In the plane the diamond has r²SCAN's lattice constant (a = 3.560 Å). The film is one small, fully bonded network of about 2.2 g/cm³, which stands in for the glass. Each face has 18 C–O bonds to the film. In r²SCAN the oxide's conduction band lies under the diamond's. The cell is one of 48 networks that were annealed by switching bonds under a model of springs, with four H atoms on chosen sorts of site. The learned potential PET-MAD relaxed the lowest, and r²SCAN chose among eight for a low energy, a clean gap, a small field in the channel and a usual density. The cell was aged until 47 anneals and pushes with PET-MAD proposed nothing that r²SCAN put 0.01 eV lower. r²SCAN then relaxed its atoms and its period. A real interface has many local structures, and this is only one.", "method": "Plane-wave PAW DFT in our DFT code, with waves that fade out about a cutoff of 510 eV and end at 561, the one k-point (¼, ¼, ¼) and 0.01 eV of Gaussian smearing. A model of springs sketched routes for this step, with its possible partners and the sides from which they meet. PET-MAD and another learned potential followed those, and proposed 3 routes. The meta-GGA r²SCAN took a single point at each one's top, and relaxed the ends of the lowest 1, with all atoms free in a fixed lattice. It ran a climbing-image nudged elastic band of five inner images on 1 of them. The screened hybrid HSE06 then relaxed that route's ends and band again. The values in the double range-separated hybrid HISS and the long-range corrected hybrid LC-ωPBE are single points on HSE06's structures. The values in r²SCAN+rVV10 and the GGA RPBE are single points on r²SCAN's structures. The periodic images of each stage's fitted dipole are removed by this study's own model of layered dielectrics. Every functional's start, top and end were solved with a search for lower electronic states. This is one step at one site of one model, and another mechanism can be lower. The energies have no vibrations, tunnelling or temperature.", "known_errors": "Against 10 measured activation energies of H₂'s reaction with dangling bonds and of the H's loss, with zero-point terms, HSE06 was 0.35 eV off on average (16% of their size). That missed our marks, but beat predicting no change between like cases. The others' mean misses were: HISS 0.36 eV (17%), r²SCAN 0.39 eV (18%). At the Si and Ge of a channel, its barriers counted from H₂ in the gas were on average 0.33 eV too low (21%), and its energies to free an H atom 0.48 eV too high (18%). Some of the measured barriers count from H₂ dissolved in the oxide, which could move that first error by 0.1 eV (6%) either way. Those are all in Si, SiGe, SiC or SiO₂, and no other material's, passivant's or step's energy was checked. In 162 cases drawn at random, a wider search from another seed found a top over 0.1 eV lower in r²SCAN for 11, by up to 1.05 eV (65% of its barrier). In 124 cases, VASP's r²SCAN barrier on the same structures differed by 0.01 eV on average (0.9%). A site alone was relaxed once from the clean stack's structure, with no search for lower forms. ", "conventions": "The reaction energy is the end's less the start's. Each is this route's own local minimum, with the reactants or the products side by side, and their lowest form can lie well under it. Atoms keep their numbers in the clean stack, but for added ones and the site's own H, which follow those, and z runs across the layers. Each near atom is given in one periodic image, so a bond may cross the cell's edge. An IAO charge is an atom's charge in our DFT code's intrinsic atomic orbitals.", "bonds_in_HSE06": {"broken": ["F295–H296"], "formed": ["C193–F295"]}, "barrier_eV": {"HSE06": 3.24, "HISS": 3.43, "LC-ωPBE": 3.44, "r²SCAN": 3.04, "r²SCAN+rVV10": 2.96, "RPBE": 3.25}, "reverse_barrier_eV": {"HSE06": 1.07, "HISS": 1.28, "LC-ωPBE": 1.36, "r²SCAN": 0.84, "r²SCAN+rVV10": 0.83, "RPBE": 0.76}, "reaction_energy_eV": {"HSE06": 2.17, "HISS": 2.14, "LC-ωPBE": 2.08, "r²SCAN": 2.2, "r²SCAN+rVV10": 2.13, "RPBE": 2.49}, "eV over the neutral dangling bond alone and HF in the gas": {"start": {"HSE06": -0.02, "HISS": -0.04, "LC-ωPBE": 0.0, "r²SCAN": -0.22, "r²SCAN+rVV10": -0.4, "RPBE": 0.22}, "top": {"HSE06": 3.22, "HISS": 3.38, "LC-ωPBE": 3.44, "r²SCAN": 2.81, "r²SCAN+rVV10": 2.56, "RPBE": 3.48}, "end": {"HSE06": 2.15, "HISS": 2.1, "LC-ωPBE": 2.08, "r²SCAN": 1.97, "r²SCAN+rVV10": 1.73, "RPBE": 2.71}}, "eV over the neutral passivated site alone and a free H atom": {"start": {"HSE06": -2.05, "HISS": -2.04, "LC-ωPBE": -1.96, "r²SCAN": -2.22, "r²SCAN+rVV10": -2.25, "RPBE": -2.23}, "top": {"HSE06": 1.19, "HISS": 1.38, "LC-ωPBE": 1.48, "r²SCAN": 0.81, "r²SCAN+rVV10": 0.72, "RPBE": 1.02}, "end": {"HSE06": 0.12, "HISS": 0.1, "LC-ωPBE": 0.12, "r²SCAN": -0.03, "r²SCAN+rVV10": -0.12, "RPBE": 0.26}}, "reaction_energy_between_the_separated_parts_eV": {"HSE06": 2.03, "HISS": 2.0, "LC-ωPBE": 1.96, "r²SCAN": 2.0, "r²SCAN+rVV10": 1.85, "RPBE": 2.45}, "agreement_of_the_functionals": {"spread_of_the_barrier": "0.48 eV, or 15% of HSE06's barrier", "all_give_the_reaction_energy_one_sign": true}, "paths": {"HSE06": {"distance_along_it_angstrom": [0.0, 0.73, 1.28, 2.06, 2.62, 3.09, 3.7], "uncorrected_energy_eV": [0.0, 0.12, 0.38, 1.16, 3.24, 2.3, 2.17], "lengths_angstrom": {"C193–F295": [3.64, 3.17, 2.79, 2.28, 1.66, 1.36, 1.36], "F295–H296": [0.93, 0.92, 0.92, 0.91, 1.26, 1.91, 2.47]}}, "r²SCAN": {"distance_along_it_angstrom": [0.0, 0.67, 1.32, 1.98, 2.55, 3.01, 3.55], "uncorrected_energy_eV": [0.0, 0.1, 0.41, 1.08, 3.04, 2.29, 2.2], "lengths_angstrom": {"C193–F295": [3.58, 3.15, 2.72, 2.29, 1.67, 1.37, 1.38], "F295–H296": [0.94, 0.93, 0.92, 0.91, 1.3, 1.94, 2.43]}}}, "hydrogen's_vibrations_in_r²SCAN": {"moving_atoms_with_all_others_held": ["H296"], "harmonic_modes_per_cm": {"start": [531, 620, 3650], "top": ["841i", 399, 413], "end": [217, 260, 411]}, "zero_point_energy_to_add_eV": {"barrier": {"H": -0.247, "D": -0.175}, "reverse_barrier": {"H": -0.005, "D": -0.003}, "reaction_energy": {"H": -0.243, "D": -0.172}}}, "rates": {"about": "Estimates as (kT/h) exp(−barrier/kT), with any zero-point term above, and with no entropy or tunnelling. They are for atoms that already lie as at that end, so the supply of a reactant isn't in them. A barrier under 0.15 eV has none, nor has a path with no top between its ends, or an end that is held or that lies over a dip. The isotope ratio is from the harmonic partition functions of the modes above. An error of 0.1 eV is a factor of 18 at 125 °C, and of 6 at 400 °C.", "forward at 125 °C": {"log10_per_second": {"HSE06": -25.0, "HISS": -27.4, "LC-ωPBE": -27.5, "r²SCAN": -22.4, "r²SCAN+rVV10": -21.4, "RPBE": -25.1}, "spread_in_decades": 6.1, "rate_over_that_with_D_for_every_moving_H": 7.5}, "forward at 400 °C": {"log10_per_second": {"HSE06": -9.3, "HISS": -10.7, "LC-ωPBE": -10.8, "r²SCAN": -7.8, "r²SCAN+rVV10": -7.2, "RPBE": -9.3}, "spread_in_decades": 3.6, "rate_over_that_with_D_for_every_moving_H": 3.2}, "reverse at 125 °C": {"log10_per_second": {"HSE06": -0.6, "HISS": -3.2, "LC-ωPBE": -4.2, "r²SCAN": 2.3, "r²SCAN+rVV10": 2.5, "RPBE": 3.4}, "spread_in_decades": 7.6, "rate_over_that_with_D_for_every_moving_H": 1.4}, "reverse at 400 °C": {"log10_per_second": {"HSE06": 5.2, "HISS": 3.6, "LC-ωPBE": 3.0, "r²SCAN": 6.9, "r²SCAN+rVV10": 7.0, "RPBE": 7.5}, "spread_in_decades": 4.5, "rate_over_that_with_D_for_every_moving_H": 1.4}}, "electrons_in_HSE06": {"gap of diamond, eV": 5.29, "start": {"iao_charges": {"F295": -0.5, "H296": 0.46, "C193": 0.01}, "hirshfeld_spins": {"C193": 0.61}, "localised orbitals over the valence edge of diamond": [{"eV": -0.06, "spin": "up", "filling": 1.0, "largest_shares": {"C193": 0.44}}, {"eV": 3.45, "spin": "down", "filling": 0.0, "largest_shares": {"C193": 0.57}}]}, "top": {"iao_charges": {"F295": -0.34, "H296": 0.11, "C193": 0.19}, "hirshfeld_spins": {"H296": 0.44, "C193": 0.23, "F295": 0.07}, "localised orbitals over the valence edge of diamond": [{"eV": 0.7, "spin": "up", "filling": 1.0, "largest_shares": {"H296": 0.48, "C193": 0.21, "F295": 0.08}}, {"eV": 3.67, "spin": "down", "filling": 0.0, "largest_shares": {"H296": 0.33, "C193": 0.27, "F295": 0.07}}]}, "end": {"iao_charges": {"F295": -0.28, "H296": 0.01, "C193": 0.3}, "hirshfeld_spins": {"H296": 0.81}, "localised orbitals over the valence edge of diamond": [{"eV": -2.33, "spin": "up", "filling": 1.0, "largest_shares": {"H296": 0.27}}, {"eV": 4.06, "spin": "down", "filling": 0.0, "largest_shares": {"H296": 0.46}}]}}, "ends_in_HSE06": {"start": [{"atom": "F295", "bonds_angstrom": {"H296": 0.931}}, {"atom": "H296", "bonds_angstrom": {"F295": 0.931}}, {"atom": "C193", "bonds_angstrom": {"C174": 1.492, "C172": 1.494, "C176": 1.494}, "bond_angles_degrees": [113.7, 113.8, 114.0]}], "end": [{"atom": "F295", "bonds_angstrom": {"C193": 1.364}}, {"atom": "H296", "bonds_angstrom": {}}, {"atom": "C193", "bonds_angstrom": {"F295": 1.364, "C174": 1.53, "C176": 1.532, "C172": 1.533}, "bond_angles_degrees": [108.1, 108.4, 108.8, 110.3, 110.5, 110.7]}]}, "near_atoms_in_HSE06_angstrom": {"start": {"H296": [-0.5, -0.05, 1.49], "F295": [-0.06, -0.14, 0.67], "O275": [-2.41, -0.06, -1.41], "O272": [-1.19, 2.11, -1.39], "O287": [-1.12, -2.15, -1.38], "O256": [1.24, 2.13, -1.43], "C193": [0.06, -0.03, -2.97], "O253": [2.52, -0.02, -1.39], "O241": [1.39, -2.12, -1.5], "O238": [-2.61, 1.35, 0.86], "O277": [-1.26, 0.56, 2.99], "C176": [-1.19, 0.7, -3.34], "C174": [1.31, 0.7, -3.35], "C172": [0.07, -1.47, -3.36], "C181": [-1.2, 2.15, -2.8], "C192": [-2.45, -0.04, -2.82], "C194": [-1.18, -2.2, -2.8], "C182": [1.3, 2.15, -2.82], "Si227": [-2.43, 1.57, 2.45], "C198": [2.57, -0.02, -2.81], "C190": [1.34, -2.18, -2.87], "Si210": [-0.07, 0.69, 4.11], "C156": [-1.2, 0.7, -4.89], "C154": [1.33, 0.7, -4.89], "C152": [0.06, -1.48, -4.9], "C131": [-1.2, -0.75, -5.39], "C121": [0.06, 1.43, -5.39]}, "top, those over 0.1 Å from the start": {"H296": [0.0, 0.0, 0.0], "F295": [0.06, -0.02, -1.26]}, "end, those over 0.1 Å from the start": {"H296": [0.03, -0.19, 0.96], "F295": [0.06, -0.02, -1.5], "C193": [0.07, -0.02, -2.86], "O277": [-1.35, 0.56, 3.07]}}, "run_times": ["r²SCAN relaxation in our DFT code (294 atoms): 35 s on 16 vCPUs (AMD EPYC).", "r²SCAN single point with a search for lower states in our DFT code, 6 runs (293 to 295 atoms): 80 to 218 s each on 16 vCPUs (AMD EPYC, AMD EPYC 9755, Intel Xeon).", "sketches of the reaction's routes from a model of springs: 4 s on 2 vCPUs (Intel Xeon).", "searches for saddles and their ends with a learned potential, and not DFT (295 atoms): 90 s on one shared H100.", "r²SCAN single point in our DFT code, 3 runs (295 atoms): 42 to 82 s each on 16 vCPUs (AMD EPYC, Intel Xeon 6975P-C).", "r²SCAN relaxation of a reaction's end in our DFT code, 4 runs (293 to 295 atoms): 37 to 340 s each on 16 vCPUs (AMD EPYC, Intel Xeon).", "search of the reaction's routes with the learned potential PET-MAD (295 atoms): 1,570 s on 16 vCPUs (AMD EPYC).", "r²SCAN elastic band in our DFT code (295 atoms): 1,426 s on 16 vCPUs (Intel Xeon 6975P-C).", "HSE06 relaxation in our DFT code (294 atoms): 226 s on 16 vCPUs (AMD EPYC).", "HSE06 single point with a search for lower states in our DFT code (294 atoms): 32 s on one H200.", "HSE06 relaxation of a reaction's end in our DFT code, 2 runs (295 atoms): 489 to 529 s each on 16 vCPUs (AMD EPYC 9755, Intel Xeon).", "HSE06 elastic band in our DFT code (295 atoms): 6,277 s on 32 vCPUs (Intel Xeon).", "HSE06 single point with a search for lower states in our DFT code, 5 runs (293 to 295 atoms): 32 to 40 s each on one H100.", "HSE06 relaxation of a reaction's end in our DFT code, 2 runs (293 to 294 atoms): 14 to 22 s each on one H100.", "HISS single point with a search for lower states in our DFT code, 5 runs (293 to 295 atoms): 43 to 77 s each on one H100.", "HISS single point with a search for lower states in our DFT code (294 atoms): 50 s on one H200.", "RPBE single point with a search for lower states in our DFT code, 6 runs (293 to 295 atoms): 72 to 355 s each on 16 vCPUs (AMD EPYC, AMD EPYC 9755, Intel Xeon).", "r²SCAN+rVV10 single point with a search for lower states in our DFT code, 6 runs (293 to 295 atoms): 125 to 219 s each on 16 vCPUs (AMD EPYC, Intel Xeon, Intel Xeon 6975P-C).", "LC-ωPBE single point with a search for lower states in our DFT code, 5 runs (293 to 295 atoms): 53 to 85 s each on one H100.", "LC-ωPBE single point with a search for lower states in our DFT code (294 atoms): 4,304 s on 16 vCPUs (AMD EPYC 9755).", "r²SCAN displacements of hydrogen in our DFT code, 3 runs (295 atoms): 279 to 635 s each on 16 vCPUs (AMD EPYC, Intel Xeon)."]}